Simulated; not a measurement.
{"formula": "BaCa5Zn6", "space_group": "Cmmm", "property": "plasma frequency and Fermi velocity", "method": {"name": "r²SCAN", "program": "The DFT code and BoltzTraP2 26.3.1", "known_error": "In our tests on 28 metals, its plasma frequencies missed the measured ones by 13% in the median and were mostly too high, most of all in the magnets Fe and FeSn, at 1.7 and 2.6 times the measured."}, "notes": ["BoltzTraP2 interpolated the bands from 2096 irreducible k-points. The sums over the Fermi surface are at 300 K, without spin–orbit coupling. The plasma frequency is Drude's, unscreened. All electrons are taken to have one mean free path λ, which isn't calculated. Correlations that make electrons heavier are left out."], "structure": {"cell": {"a": 5.291, "b": 15.889, "c": 7.407}, "sites": [["Ba", "2a", 0, 0, 0], ["Ca", "2d", 0, 0, 0.5], ["Ca", "4i", 0, 0.3312, 0], ["Ca", "4j", 0, 0.3361, 0.5], ["Zn", "4l", 0, 0.5, 0.2703], ["Zn", "8n", 0, 0.1734, 0.2632]], "relaxed_in": "r²SCAN", "starting_structure": "a calculated one from the Alexandria database"}, "values": {"plasma_frequency_eV": 4.06, "rms_fermi_velocity_1e5_m_per_s": 4.88, "resistivity_times_mean_free_path_1e-16_ohm_m2": 16.5, "lowest_plasma_frequency_eV": 3.47, "highest_plasma_frequency_eV": 4.52, "resistivity_times_mean_free_path_along_best_axis_1e-16_ohm_m2": 14.0, "resistivity_times_mean_free_path_along_worst_axis_1e-16_ohm_m2": 21.1}, "ground_state": {"method": "r²SCAN", "program": "dft", "energy_above_hull_meV_per_atom": 57, "magnetic_order": "none"}, "notes_on_the_results": {"notes": ["The plasma frequency is 4.52 eV along c, 4.13 along b and 3.47 along a, with a root mean square of 4.06. On their own k-mesh, these sums have 0.69 states per eV and atom at the Fermi level.", "The resistivity times λ is 14.0 × 10⁻¹⁶ Ω m² along c, 15.8 along b and 21.1 along a, with a harmonic mean of 16.5."]}, "run_times": {"this_property": ["r²SCAN single point with band energies, 9 runs (12 atoms, 144 k-points): from 12 s (bands at 60 k-points) to 78 s (bands at 2,096 k-points) on 16 vCPUs (AMD EPYC), summing to 4.5 min.", "BoltzTraP2, band interpolation and Boltzmann transport, 5 runs (12 atoms): from 4 s (9 bands, 60 irreducible k-points) to 32 s (10 bands, 2,096 irreducible k-points) on 4 vCPUs (AMD EPYC), summing to 53 s.", "Together these used 75 vCPU-minutes."]}}